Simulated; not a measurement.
{"formula": "TlUOsO6", "space_group": "Imma", "property": "band gap", "method": {"name": "HSE06, without phonons or spin–orbit coupling", "program": "dft", "known_error": "In our one test on a magnet of a 4d or 5d metal HSE06's gap was about 2 eV wider than the measured one, and in 44 magnetic insulators of 3d metals it missed by 0.7 eV on average."}, "notes": ["Whether the gap is direct is judged in the zone of the magnetic cell, which is twice as large as the crystal's primitive cell and folds its bands.", "Spin–orbit coupling, which is left out, may narrow this gap, as it does those of UO₃'s forms by 0.4 to 1.0 eV (Wei et al., 2025).", "Without it, HSE06's gaps for four of those are 0.3 to 1.3 eV wider than the measured ones.", "HSE06 with spin–orbit coupling isn't set up here for magnets.", "The remaining notes are on the crystal's structure and ground state.", "The ground state's band edges weren't searched for again with spin–orbit coupling, so its gap with that may be too wide. The ground state's two gaps alone don't show whether spin–orbit coupling has inverted the bands.", "The magnetic orders were compared without spin–orbit coupling, which is strong on Os, and can change which is lowest.", "r²SCAN can choose the wrong magnetic order, or give one to a crystal that really has none."], "caution": "Some of these results are doubtful; see the notes after them.", "values": {"band_gap_eV": 1.72, "gap_type": "direct", "least_direct_gap_eV": 1.72, "band_gap_with_spin_orbit_eV": null}, "structure": {"cell": {"a": 7.283, "b": 7.848, "c": 10.587}, "sites": [["Tl", "4e", 0, 0.25, 0.5571], ["U", "4a", 0, 0, 0], ["Os", "4c", 0.25, 0.25, 0.25], ["O", "4e", 0, 0.25, 0.2956], ["O", "4e", 0, 0.25, 0.9277], ["O", "16j", 0.207, 0.0761, 0.1221]], "relaxed_in": "r²SCAN", "starting_structure": "a calculated one from the Alexandria database"}, "ground_state": {"method": "r²SCAN", "program": "dft", "energy_above_hull_meV_per_atom": 34, "band_gap_eV": 0.58, "band_gap_with_spin_orbit_eV": 0.45, "magnetic_order": "antiferromagnetic"}, "notes_on_the_results": {"notes": ["HSE06 can hold up moments and open a false gap in a compound of a 4d or 5d metal that is really a metal, as many ruthenates and molybdates are.", "The remaining notes are on the crystal's structure and ground state.", "The crystal's relaxation moved far from the starting structure.", "In its magnetic order, a distortion shifts atoms by up to 0.02 Å, which is averaged out in the structure that is given."]}, "run_times": {"this_property": ["HSE06 single point with band energies (36 atoms, 15 k-points, bands at 6 k-points, spin-polarised): 16 min on 32 vCPUs (Intel Xeon)."]}}